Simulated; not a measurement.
{"formula": "YbGa4", "space_group": "C2/m", "property": "Bader charges", "method": {"name": "r²SCAN, with Bader's analysis of the density", "program": "our DFT code", "known_error": "In our tests on over 100 crystals, our DFT code's and VASP's mean charges of an element differed by 0.01 e in the median, and by about 0.3 e at most, in perchlorates, where our DFT code's match a calculation with all the electrons."}, "notes": ["Sites are numbered by element in the order of the structure's list, and are given only where an element's atoms differ by 0.05 e or more.", "A Bader charge is not an oxidation state: in a salt it's usually smaller, and in an alloy it also counts how the atoms share the space.", "Our own script averages the atoms' charges, and gives any maximum of the density on a bond between two like atoms of a non-metal or metalloid to those atoms.", "Electrons between the atoms, as in an electride, count as an atom's unless the density has a maximum there.", "The values leave out spin–orbit coupling.", "The remaining notes are on the crystal's structure and ground state.", "r²SCAN binds trivalent Yb too weakly, by about 0.6 eV for each Yb atom beyond its usual error, and divalent YbCl₂ by 0.4, in our tests against measurement. It also puts Yb's filled 4f levels too high, which narrows the gap of a compound of divalent Yb or closes it."], "structure": {"cell": {"a": 6.074, "b": 6.045, "c": 6.025, "beta": 119.03}, "sites": [["Yb", "2a", 0, 0, 0], ["Ga", "4h", 0, 0.2313, 0.5], ["Ga", "4i", 0.4056, 0, 0.7702]], "relaxed_in": "r²SCAN", "starting_structure": "a measured one from the Crystallography Open Database"}, "values": {"mean_charges_e": {"Yb": 1.4, "Ga": -0.35}, "charges_of_unlike_sites_e": {"Ga1": -0.24, "Ga2": -0.46}, "mean_basin_volumes_Å3": {"Yb": 17.9, "Ga": 19.7}}, "ground_state": {"method": "r²SCAN", "program": "our DFT code", "energy_above_hull_meV_per_atom": 0, "magnetic_order": "none"}, "notes_on_the_results": {"notes": ["The remaining notes are on the crystal's structure and ground state.", "Spin–orbit coupling takes the ground state's density of states at the Fermi level from 0.24 to 0.37 per eV per atom."]}, "run_times": {"this_property": ["Our DFT code, r²SCAN single point with Bader charges (5 atoms, 896 k-points): 30 s on 4 vCPUs (AMD EPYC)."]}}